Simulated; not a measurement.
{"formula": "KZnAuSe2", "space_group": "Cmme", "property": "Bader charges", "method": {"name": "r²SCAN+rVV10, with Bader's analysis of the density", "program": "our DFT code", "known_error": "In our tests on over 100 crystals, our DFT code's and VASP's mean charges of an element differed by 0.01 e in the median, and by about 0.3 e at most, in perchlorates, where our DFT code's match a calculation with all the electrons."}, "notes": ["A Bader charge is not an oxidation state: in a salt it's usually smaller, and in an alloy it also counts how the atoms share the space.", "Our own script averages the atoms' charges, and gives any maximum of the density on a bond between two like atoms of a non-metal or metalloid to those atoms.", "The values leave out spin–orbit coupling.", "The remaining notes are on the crystal's structure and ground state.", "The gap in r²SCAN+rVV10 is typically 20 to 30% too narrow, by our tests."], "structure": {"cell": {"a": 6.025, "b": 13.279, "c": 6.503}, "sites": [["K", "4g", 0, 0.25, 0.2579], ["Zn", "4a", 0.25, 0, 0], ["Au", "4d", 0, 0, 0.5], ["Se", "8m", 0, 0.1115, 0.7978]], "relaxed_in": "r²SCAN+rVV10", "starting_structure": "a calculated one, made by putting other elements into a structure from the Materials Project or the Crystallography Open Database and relaxing it with the learned potential PET-OMat"}, "values": {"mean_charges_e": {"K": 0.85, "Zn": 0.79, "Au": -0.08, "Se": -0.78}, "mean_basin_volumes_Å3": {"K": 23.3, "Zn": 13.8, "Au": 26.9, "Se": 33.0}}, "ground_state": {"method": "r²SCAN+rVV10", "program": "our DFT code", "energy_above_hull_meV_per_atom": 30, "magnetic_order": "none"}, "run_times": {"this_property": ["Our DFT code, r²SCAN+rVV10 single point with Bader charges (10 atoms, 144 k-points): 48 s on 4 vCPUs (Intel Xeon)."]}}